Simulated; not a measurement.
{"formula": "BaCa3Au2", "space_group": "C2/m", "property": "orbital make-up of the electronic states", "method": {"name": "r²SCAN, with Löwdin's projections of the states", "program": "our DFT code", "known_error": "In our tests on 61 crystals, our DFT code and VASP agreed within 0.05 eV on a centre and 1 point on a share nine times in ten, but another choice of orbitals often changes a share by 10 to 60% of itself, and typically moves a centre by 0.1 eV, or by 0.3 for an early metal's d and 0.7 for a metal's p."}, "notes": ["Our DFT code projects the states on free atoms' orbitals, made orthogonal by Löwdin's method, and our own script averages over energy, so counts and shares are approximate.", "A shell's centre is the mean energy of the middle 80% of its filled states, over all its element's atoms, and its marks are the means around their 10% and 90% points. Its count includes its share of the bonds, so a formally empty shell has one too.", "Energies are from the Fermi level, and states are counted down to −12 eV, or −17 for Ba 5p. A shell may have gaps between its marks, so its centre is a mean and needn't be a level. Weight in a distant band can pull a mark far out, and the centre too.", "Densities of states are of both spins, and are converged to about 5%, except beside narrow peaks and in dips. Those at the Fermi level are averaged over about 0.1 eV, so beside a steep edge they take in its tail.", "The rest of the states lies in shells that aren't named, such as most elements' outer s, or in no orbital, as between the atoms. Most metals' empty p shells aren't projected on, so their neighbours' counts and shares take in part of that weight.", "The empty d shells of Ba and Ca are projected on for the shares, and not for the counts.", "The d shells of Ba and Ca are wide enough to take in part of the neighbours' states, so their weight at the Fermi level can be too high.", "These states are calculated without spin–orbit coupling, which would split Au 5d and Ba 5p."], "structure": {"cell": {"a": 19.342, "b": 4.296, "c": 10.787, "beta": 114.82}, "sites": [["Ba", "4i", 0.1197, 0, 0.1583], ["Ca", "4i", 0.033, 0, 0.687], ["Ca", "4i", 0.3227, 0, 0.0909], ["Ca", "4i", 0.3368, 0, 0.461], ["Au", "4i", 0.2188, 0, 0.7644], ["Au", "4i", 0.4807, 0, 0.1226]], "relaxed_in": "r²SCAN", "starting_structure": "a calculated one from the Alexandria database"}, "values": {"filled_shells": {"Ba 5p": {"electrons_per_atom": 6.0, "centre_eV": -14.27, "lower_mark_eV": -14.4, "upper_mark_eV": -14.1}, "Au 5d": {"electrons_per_atom": 9.8, "centre_eV": -4.8, "lower_mark_eV": -5.2, "upper_mark_eV": -4.5}}, "states_at_the_fermi_level_per_eV_per_atom": 0.71, "mean_states_per_eV_per_atom_in_ranges_from_the_fermi_level": {"−1.5 to 0 eV": 0.5, "−0.3 to 0 eV": 0.57, "0 to 0.3 eV": 0.85, "0 to 1.5 eV": 1.02}, "shares_at_the_fermi_level_percent": {"Ca 3d": 36, "Ba 5d": 23, "Au 5d": 1, "the rest": 39}, "states_at_the_fermi_level_per_eV_per_atom_of_its_element": {"Ba 5d": 0.98, "Ca 3d": 0.51, "Au 5d": 0.029}}, "ground_state": {"method": "r²SCAN", "program": "our DFT code", "energy_above_hull_meV_per_atom": 65, "magnetic_order": "none"}, "notes_on_the_results": {"notes": ["Within 1.5 eV of the Fermi level the density of states, per eV and atom and averaged over about 0.1 eV, is highest (1.38) at the upper end of that range. Within 1.5 eV of the Fermi level it is lowest (0.41) at −1.25 eV."]}, "run_times": {"this_property": ["Our DFT code, r²SCAN single point with density of states, 2 runs (12 atoms, 324 k-points, 1,792-point k-mesh for the density of states): 2.6 to 4.2 min each on 16 vCPUs (Intel Xeon).", "Of these, the runs added for the analysis of the shells (methods run: r²SCAN) used 42 vCPU-minutes.", "Of these, the runs added for the analysis of the Fermi level (methods run: r²SCAN) used 68 vCPU-minutes.", "A calculation may also rest on runs that weren't added for it."]}}